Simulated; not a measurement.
{"title": "On fluorinated α-Al₂O₃(0001), with 15.3 F per nm², Al(CH₃)₃ hands one CH₃ to one Al atom that has 2 already, and leaves with one of the surface's halogen atoms", "sort": "barrier of a ligand exchange", "process": "A model of a step in thermal atomic layer etching. Materials and reagents are varied systematically, so this pair needn't be a known or workable etch.", "equation": "F* + Al(CH₃)₃ → CH₃* + AlF(CH₃)₂", "notation": "A star marks what is bound to the surface. Each gas is the one written molecule, though some would condense or form dimers, as those of Al and Ga do strongly.", "surface": "fluorinated α-Al₂O₃(0001), with 15.3 F per nm². The reacting atom is one of the top Al atoms, chosen for its bonds to F. Before any exchange it has 3 O and 3 F as neighbours, of which no F is terminal. Only paths that hand the ligand to that atom were searched. It already carries 2 CH₃ in place of as many of the surface's F, in the lowest form that a search with the potential and DFT's relaxations found.", "series": [{"series": "On fluorides and fluorinated surfaces, Al(CH₃)₃ hands one CH₃ to a metal atom that has 2 already, and leaves with one of the surface's halogen atoms", "what_changes": "the surface", "here": "fluorinated α-Al₂O₃(0001), with 15.3 F per nm²"}, {"series": "On fluorinated α-Al₂O₃(0001), with 15.3 F per nm², Al(CH₃)₃ hands one CH₃ after another to one Al atom", "what_changes": "the number that the atom has already", "here": 2}], "method": {"slab": "The slab was cut from the bulk crystal, with 4 Al–O₃–Al layers, of which the lowest is held. Each outer Al and its three O were replaced by three F. Its back has the same ending, which is held too. For this record DFT relaxed all but the 28 held atoms of the slab's 132 (Al₄₂C₂H₆O₄₂F₄₀), in a periodic cell of 12.58 by 12.58 Å at 120° (1.37 nm²) that is 25 Å high.", "dft": "Plane-wave PAW DFT, with a cutoff of 570 eV (around which the plane waves fade out), the Γ point alone, Gaussian smearing of 0.02 eV and a dipole correction. Each gas is one molecule in a box, at the same cutoff. Structures were converged on r²SCAN+rVV10's own forces, to 0.03 eV/Å unless a doubt says otherwise, by our optimiser, in which a learned potential only chooses the next point. Each energy is then a single point with a search for lower electronic states, magnetic ones included. The values in HSE06-D3(BJ), rev-vdW-DF2, RPBE and ωB97M-V are such single points on r²SCAN+rVV10's structures, and not those methods' own minima or saddles. RPBE has no dispersion term, so can put a state that dispersion binds, as it does a large adsorbed molecule, far too high.", "search": "Paths were searched with the potential PET-MAD (PET-MAD-S 1.6, learned from r²SCAN without spin), with D3(BJ) added. From 48 choices of reacting atoms it relaxed 211 poses with the bonds half made, tried to climb from 44 of them to saddles, and drove the bonds from 52 other starts, and found 7 paths, repeats included. The choices were of these sorts: Al goes to a bridging F of the same Al atom; Al goes to a bridging F that isn't bonded to that Al atom. 7 of the lowest paths were then tried in the DFT run that was kept. The record gives one that runs downhill from the gas if there is one, and otherwise the lowest, preferring those without side reactions. Each saddle has a negative curvature in DFT, and was followed down on both sides. A lower path, or another reaction altogether, may exist. Any barrier between the gas and the path's start wasn't searched for in DFT. Where a path's products lie above its saddle, it was ranked mostly by their energy in the potential.", "zero_point_terms": "They are harmonic, from the vibrations of 17 atoms at and around the reacting bonds, with all the others held. None is given for a value whose free molecule isn't wholly among those atoms.", "warnings": "The optimiser's points go through the program's interface for dynamics, which can warn of a trajectory's energy whenever the search jumps to an unrelated structure. A real change of electronic state at a given structure shows against its single point, and is then listed as a doubt."}, "known_errors": ["This sort missed our check against the temperatures at which chlorosilanes begin to exchange Cl for F on fluoride powders, which tests only an order. Over 14 cases, the path's highest point over the free reagent in r²SCAN+rVV10 put 16 of 22 like pairs (73%) in the measured order, where the mark was 75% and chance gives 50%. No other reagent or sort of surface was tested. Si(CH₃)₄, which doesn't react, lay above SiCl₄ on 5 of the 5 fluorides that have both values, where the mark was 5 of 6. No single step's measured barrier was found.", "A search with twice the effort and another seed led DFT to a highest saddle or a product over 0.1 eV lower in 8 of 28 repeated cases (by up to 1.19 eV), and to another sort of outcome in 3. On bare oxides alone, it found a lower one in 4 of 7. A finer k-mesh changed 14 cases' energies by 0.003 eV on average (0.4% of their mean size), and by at most 0.01.", "Molecules and crystals passed our check of the changes between like cases, against measured or tabulated enthalpies, which include the vibrations that these energies lack. r²SCAN+rVV10's mean errors, with their shares of the enthalpies' mean size, were 0.17 eV (5%) for 19 sublimations of halides, 0.10 eV (9%) for 13 gaseous dimers and adducts, 0.31 eV (33%) for 9 gas reactions that each exchange two to four F for Cl (half of it from InF₃ alone) and 0.33 eV (35%) for 4 reactions that form gaseous acetylacetonates. In the first two groups its values mostly lie above the enthalpies. On r²SCAN+rVV10's structures the four shares were 4, 8, 50 and 52% in HSE06-D3(BJ); 11, 10, 39 and 46% in rev-vdW-DF2; 43, 42, 41 and 53% in RPBE; 4, 5, 35 and 24% in ωB97M-V.", "Energies are electronic ones, extrapolated to no smearing, with no zero-point, thermal or entropy terms and no spin–orbit coupling. They hold for this slab and coverage, and the slab's size wasn't varied for this case.", "No deeper bound state was searched for in this case."], "doubts": ["Its metal atoms are sixfold, under a closed layer of bridging F, so it's probably far less reactive than a rough fluorinated surface.", "Some of these results are doubtful; see the notes after them."], "reacting_bonds": {"site_and_mechanism": "Al goes to a bridging F that isn't bonded to that Al atom", "bonds_to_form": ["C138–Al104", "Al133–F118"], "bonds_to_break": ["Al133–C138"]}, "outcome": "Two saddles were found on the path. The step's largest rise is from the path's start to the products apart.", "values": [{"quantity": "barrier, with further reactions"}, {"quantity": "saddle's energy from the gas, with further reactions"}, {"quantity": "reverse barrier, with further reactions"}, {"quantity": "largest rise, with further reactions"}, {"quantity": "adsorption energy", "definition": "The energy of the path's start less that of the reactants apart. It's negative where the gas binds, before it reacts. Only places near the reacting sites were searched.", "eV": {"r²SCAN+rVV10": -0.48, "HSE06-D3(BJ)": -0.57, "rev-vdW-DF2": -0.42, "RPBE": 0.27, "ωB97M-V": -0.52}, "agreement": "The slab's 4 methods with dispersion agree on the sign, and span 0.15 eV, or 31% of r²SCAN+rVV10's value. RPBE, without dispersion, has the opposite sign to r²SCAN+rVV10."}, {"quantity": "reaction energy, with further reactions"}, {"quantity": "reaction energy before anything leaves, with further reactions"}, {"quantity": "desorption energy of what leaves, with further reactions"}, {"quantity": "reaction energy once the surface has settled", "definition": "The same equation's energy, with the surface after in the lowest form that a separate search found for the ligand on that atom. It was relaxed by DFT, at a cutoff of 570 eV throughout, and no path to it was calculated. This record's doubts don't cover that form.", "eV": {"r²SCAN+rVV10": 1.44, "HSE06-D3(BJ)": 1.29, "ωB97M-V": 1.37}}], "notes": ["Where two minima follow each other on the path, the saddle between them wasn't located. They can differ in conformation or in bonding.", "The first search's path had its top at +0.82 eV from the reactants apart in r²SCAN+rVV10, and a saddle at which none of the step's bonds was clearly changing. So the search was repeated from another seed. That gave a path whose saddles and end reach +0.82 eV, and whose reaction energy is +1.70 eV. It may have had no saddle, or a higher start. It was less sound or not clearly better, so this record gives the first. The first's reaction energy is +1.71 eV.", "No rate is given, since the barrier or the vibrations that were calculated don't support one."], "states": {"about": "All of these are r²SCAN+rVV10's, unless a key names another method. An atom's number is its place in the cell, and a bonded neighbour is any atom within about 1.3 times the sum of the covalent radii, which at a saddle can be a mere contact. Energies count from the surface before the step, with any arriving gas far away. An imaginary wavenumber is from DFT's curvature along a direction that the optimiser's model gave, so its size is a lower limit. Stiff vibrations are the harmonic ones above 1300 cm⁻¹, of the atoms around the reacting bonds alone. A slab's gap and edges are those of the whole thin slab at its k-points, surface states and underside included, so they aren't the material's own. Where a molecule has no bound empty level, its LUMO is a state of its box. The dipole is the whole cell's, and is positive where its positive end is on top. A bond is called parted once it's over a fifth longer than at first, so its atoms can still be bonded neighbours.", "in_order": [{"state": "the surface before the step", "is": "a minimum", "bonded_neighbours_Å": {"Al104": "F113 1.81, O79 1.94, O74 1.97, O73 2.00, C129 2.05, C125 2.07", "F118": "Al102 1.75, Al95 1.86"}, "bader_charges_e": {"Al104": 2.55, "F118": -0.89}, "gap_eV": {"r²SCAN+rVV10": 6.8, "HSE06-D3(BJ)": 7.54}, "band_edges_from_the_vacuum_eV": {"r²SCAN+rVV10": {"highest_filled": -8.01, "lowest_empty": -1.21}, "HSE06-D3(BJ)": {"highest_filled": -8.63, "lowest_empty": -1.09}}, "dipole_e_Å": 0.27}, {"state": "the arriving gas", "is": "a molecule of AlC₃H₉", "lengths_Å": {"Al133–C138": 1.95}, "stiff_vibrations_per_cm": [1442, 1447, 3005, 3070, 3099], "bonded_neighbours_Å": {"Al133": "C134 1.95, C138 1.95, C142 1.95", "C138": "H140 1.09, H139 1.09, H141 1.10, Al133 1.95"}, "bader_charges_e": {"Al133": 2.35, "C138": -0.75}, "homo_lumo_gap_eV": {"r²SCAN+rVV10": 5.76, "HSE06-D3(BJ)": 6.42}}, {"state": "the path's start", "is": "a minimum", "energy_eV": -0.48, "lengths_Å": {"C138–Al104": 4.33, "Al133–F118": 2.74, "Al133–C138": 1.96}, "stiff_vibrations_per_cm": [1444, 1448, 3000, 3063, 3095], "bonded_neighbours_Å": {"Al104": "F113 1.81, O79 1.93, O74 1.97, O73 2.01, C129 2.04, C125 2.06", "F118": "Al102 1.77, Al95 1.91", "Al133": "C134 1.95, C142 1.95, C138 1.96", "C138": "H141 1.09, H140 1.09, H139 1.10, Al133 1.96"}, "bader_charges_e": {"Al104": 2.55, "F118": -0.91, "Al133": 2.36, "C138": -0.73, "sum over the atoms from the gas": 0.03}, "gap_eV": {"r²SCAN+rVV10": 5.04, "HSE06-D3(BJ)": 5.77}, "dipole_e_Å": 0.14}, {"state": "saddle 1", "is": "a saddle", "energy_eV": 0.82, "lengths_Å": {"C138–Al104": 3.51, "Al133–F118": 2.62, "Al133–C138": 1.97}, "angles_deg": {"Al133–C138–Al104": 107, "C138–Al133–F118": 97}, "imaginary_wavenumber_per_cm": 96, "stiff_vibrations_per_cm": [1451, 1456, 3003, 3060, 3096], "bonded_neighbours_Å": {"Al104": "F113 1.73, C125 1.92, C129 1.92", "F118": "Al102 1.77, Al95 1.97", "Al133": "C134 1.95, C142 1.96, C138 1.97", "C138": "H141 1.09, H140 1.09, H139 1.10, Al133 1.97"}, "bader_charges_e": {"Al104": 2.4, "F118": -0.91, "Al133": 2.36, "C138": -0.72}, "gap_eV": {"r²SCAN+rVV10": 4.2, "HSE06-D3(BJ)": 4.98}, "dipole_e_Å": 0.36, "other_bonds_since_the_reactants": "O73–Al104, O74–Al104, O79–Al104, Al92–C125 and Al96–C129 parted"}, {"state": "intermediate 1", "is": "a minimum", "energy_eV": 0.06, "lengths_Å": {"C138–Al104": 2.13, "Al133–F118": 1.91, "Al133–C138": 2.14}, "stiff_vibrations_per_cm": [1307, 1437, 1455, 2948, 3005, 3089], "bonded_neighbours_Å": {"Al104": "F113 1.80, C125 1.95, C129 1.96, C138 2.13", "F118": "Al102 1.81, Al133 1.91, Al95 2.39", "Al133": "F118 1.91, C142 1.94, C134 1.95, C138 2.14", "C138": "H141 1.09, H139 1.10, H140 1.11, Al104 2.13, Al133 2.14"}, "bader_charges_e": {"Al104": 2.44, "F118": -0.93, "Al133": 2.42, "C138": -0.91}, "gap_eV": {"r²SCAN+rVV10": 5.25, "HSE06-D3(BJ)": 6.0}, "dipole_e_Å": 0.62, "other_bonds_since_the_reactants": "O73–Al104, O74–Al104, O79–Al104, Al92–C125, Al95–F118 and Al96–C129 parted"}, {"state": "intermediate 2", "is": "a minimum", "energy_eV": 0.1, "lengths_Å": {"C138–Al104": 2.17, "Al133–F118": 2.02, "Al133–C138": 2.04}, "other_bonds_since_the_reactants": "O73–Al104, O74–Al104, O79–Al104, Al92–C125, Al95–F118 and Al96–C129 parted"}, {"state": "saddle 2", "is": "a saddle", "energy_eV": 0.53, "lengths_Å": {"C138–Al104": 1.98, "Al133–F118": 1.82, "Al133–C138": 3.51}, "angles_deg": {"Al133–C138–Al104": 106, "C138–Al133–F118": 71}, "imaginary_wavenumber_per_cm": 76, "stiff_vibrations_per_cm": [1437, 1452, 2940, 3046, 3087], "bonded_neighbours_Å": {"Al104": "F113 1.88, C125 1.97, C138 1.98, C129 1.99", "F118": "Al133 1.82, Al102 1.83", "Al133": "F118 1.82, F117 2.39, C142 1.92, C134 1.92", "C138": "H141 1.09, H140 1.09, H139 1.10, Al104 1.98"}, "bader_charges_e": {"Al104": 2.43, "F118": -0.92, "Al133": 2.41, "C138": -0.68}, "gap_eV": {"r²SCAN+rVV10": 4.43, "HSE06-D3(BJ)": 5.19}, "dipole_e_Å": 0.3, "other_bonds_since_the_reactants": "F117–Al133 formed, and O73–Al104, O74–Al104, O79–Al104, Al92–C125, Al95–F118 and Al96–C129 parted"}, {"state": "the path's end", "is": "a minimum", "energy_eV": 0.5, "lengths_Å": {"C138–Al104": 1.97, "Al133–F118": 1.85, "Al133–C138": 4.24}, "stiff_vibrations_per_cm": [1442, 1448, 2987, 3052, 3076], "bonded_neighbours_Å": {"Al104": "F113 1.89, C138 1.97, C125 1.97, C129 2.00", "F118": "Al102 1.83, Al133 1.85", "Al133": "F118 1.85, F117 2.03, C142 1.93, C134 1.93", "C138": "H141 1.09, H140 1.09, H139 1.10, Al104 1.97"}, "bader_charges_e": {"Al104": 2.43, "F118": -0.92, "Al133": 2.44, "C138": -0.7}, "gap_eV": {"r²SCAN+rVV10": 4.3, "HSE06-D3(BJ)": 5.09}, "dipole_e_Å": 0.1, "other_bonds_since_the_reactants": "F117–Al133 formed, and O73–Al104, O74–Al104, O79–Al104, Al92–C125, Al95–F118 and Al96–C129 parted"}, {"state": "the surface after the step", "is": "a minimum", "lengths_Å": {"C138–Al104": 1.95}, "stiff_vibrations_per_cm": [1447, 1450, 3007, 3066, 3102], "bonded_neighbours_Å": {"Al104": "C125 1.95, C138 1.95, C129 1.99, F113 2.32", "C138": "H141 1.09, H139 1.10, H140 1.10, Al104 1.95"}, "bader_charges_e": {"Al104": 2.38, "C138": -0.74}, "gap_eV": {"r²SCAN+rVV10": 4.8, "HSE06-D3(BJ)": 5.58}, "band_edges_from_the_vacuum_eV": {"r²SCAN+rVV10": {"highest_filled": -6.55, "lowest_empty": -1.75}, "HSE06-D3(BJ)": {"highest_filled": -7.16, "lowest_empty": -1.59}}, "dipole_e_Å": 0.2, "other_bonds_since_the_reactants": "Al102–F113 formed, and O73–Al104, O74–Al104, O79–Al104, Al92–C125, Al96–C129 and Al104–F113 parted"}, {"state": "the leaving gas", "is": "a molecule of AlC₂H₆F", "lengths_Å": {"Al133–F118": 1.66}, "bonded_neighbours_Å": {"F118": "Al133 1.66", "Al133": "F118 1.66, C142 1.94, C134 1.94"}, "bader_charges_e": {"F118": -0.89, "Al133": 2.41}, "homo_lumo_gap_eV": {"r²SCAN+rVV10": 6.15, "HSE06-D3(BJ)": 6.69}}]}, "structures": {"about": "Positions in Å of the reacting groups and the atoms that hold them, with the vacuum along +z. The minima and saddles are r²SCAN+rVV10's. The slab is periodic in its plane, so two bonded atoms may be printed a cell apart.", "the path's start": "O73 1.10 0.97 10.26; O74 0.27 -1.44 10.26; O79 -1.40 0.47 10.29; Al95 2.69 0.51 11.12; Al102 4.50 -1.56 11.46; Al104 -0.05 -0.02 11.58; F113 1.60 -0.41 12.23; F117 7.06 0.40 12.31; F118 4.03 -0.09 12.33; C125 -0.32 1.61 12.82; C129 -1.10 -1.18 12.90; Al133 3.92 0.08 15.06; C134 5.51 -1.04 15.22; H135 5.37 -2.07 14.88; H136 6.39 -0.64 14.72; H137 5.76 -1.11 16.29; C138 2.16 -0.77 15.23; H139 2.08 -1.20 16.24; H140 1.33 -0.07 15.13; H141 2.01 -1.59 14.53; C142 4.08 2.02 15.25; H143 3.25 2.58 14.81; H144 4.08 2.26 16.32; H145 5.01 2.43 14.84", "saddle 1": "O73 1.15 1.02 10.22; O74 0.27 -1.51 10.23; O79 -1.42 0.50 10.32; Al95 2.61 0.51 11.10; Al102 4.49 -1.55 11.47; Al104 -0.05 0.01 12.83; F113 1.55 -0.41 12.34; F117 7.08 0.40 12.32; F118 3.99 -0.11 12.37; C125 -0.09 1.76 13.61; C129 -1.19 -1.22 13.77; Al133 3.91 -0.04 14.99; C134 5.62 -0.96 15.19; H135 5.60 -2.01 14.88; H136 6.45 -0.48 14.68; H137 5.86 -0.96 16.26; C138 2.28 -1.12 15.20; H139 2.37 -1.69 16.13; H140 1.36 -0.54 15.29; H141 2.14 -1.86 14.41; C142 3.83 1.90 15.23; H143 2.93 2.38 14.82; H144 3.81 2.11 16.31; H145 4.70 2.43 14.82"}, "notes_on_the_results": {"doubts": ["By saddle 1, Al92–C125 and Al96–C129 parted too. The equation doesn't show that, and the energies include it.", "Another proposed path, which might be lower, came to nothing in DFT. The path has a hump, beyond which no minimum was found.", "By the surface after the step, Al104 has lost 3 further bonds and risen 2.8 Å. So this path also pulls that atom from its site, and says little about the step at a more open one.", "By saddle 1, Al92–C125 parted too. The equation doesn't show that, so the barrier may be partly another reaction's.", "DFT also converged a saddle 0.47 eV lower, on a proposed path that the kept run didn't follow. That may belong to only a part of the step or lead to a poorer product, or the barrier may be that much lower.", "This path leaves the surface 0.26 eV above its lowest form, so its reaction energy, and any rise to its products, overstate what the exchange has to cost."]}, "run_times": ["search for low forms with the learned potential PET-MAD and D3(BJ), 7 runs (122 to 135 atoms): 1,167 to 3,871 s each on 16 vCPUs (AMD EPYC, Intel Xeon).", "r²SCAN+rVV10 relaxation, with the learned potential PET-MAD choosing the steps, 18 runs (126 to 145 atoms): 31 to 313 s each on 16 vCPUs (AMD EPYC, AMD EPYC 9755, Intel Xeon).", "r²SCAN+rVV10 single point, with a search for lower electronic states, 30 runs (126 to 145 atoms): 44 to 198 s each on 16 vCPUs (AMD EPYC, AMD EPYC 9755, Intel Xeon, Intel Xeon 6975P-C).", "search for a molecule's low forms with the learned potential OrbMol-v2, 2 runs (10 to 13 atoms): 18 s each on 8 vCPUs (AMD EPYC).", "search for the step's paths with the learned potential PET-MAD and D3(BJ), 2 runs (145 atoms): 13,639 to 16,972 s each on 16 vCPUs (AMD EPYC, Intel Xeon).", "r²SCAN+rVV10 relaxation of a molecule in the DFT code, with the learned potential PET-MAD choosing the steps, 4 runs (10 to 13 atoms): 21 to 49 s each on 8 vCPUs (AMD EPYC, Intel Xeon).", "r²SCAN+rVV10 single point of a molecule in the DFT code, with a search for lower electronic states, 6 runs (10 to 13 atoms): 26 to 67 s each on 8 vCPUs (AMD EPYC, AMD EPYC 9755, Intel Xeon).", "r²SCAN+rVV10 search for saddles and their ends in the DFT code, with the learned potential PET-MAD choosing the steps, 2 runs (145 atoms): 4,609 to 7,140 s each on 16 vCPUs (AMD EPYC, AMD EPYC 9755).", "rev-vdW-DF2 single point of a molecule in the DFT code, with a search for lower electronic states, 5 runs (10 to 13 atoms): 19 to 33 s each on 8 vCPUs (AMD EPYC, AMD EPYC 9755).", "RPBE single point of a molecule in the DFT code, with a search for lower electronic states, 5 runs (10 to 13 atoms): 11 to 19 s each on 8 vCPUs (AMD EPYC, Intel Xeon 6975P-C).", "HSE06-D3(BJ) single point of a molecule in the DFT code, with a search for lower electronic states, 5 runs (10 to 13 atoms): 27 to 46 s each on 8 vCPUs (AMD EPYC, AMD EPYC 9755).", "ωB97M-V single point of a molecule in the DFT code, with a search for lower electronic states, 3 runs (10 to 13 atoms): 67 to 118 s each on 8 vCPUs (AMD EPYC, AMD EPYC 9755).", "rev-vdW-DF2 single point, with a search for lower electronic states, 6 runs (126 to 145 atoms): 33 to 119 s each on 16 vCPUs (AMD EPYC, AMD EPYC 9755, Intel Xeon, Intel Xeon 6975P-C).", "RPBE single point, with a search for lower electronic states, 6 runs (126 to 145 atoms): 27 to 91 s each on 16 vCPUs (AMD EPYC, AMD EPYC 9755, Intel Xeon, Intel Xeon 6975P-C).", "HSE06-D3(BJ) single point, with a search for lower electronic states, 4 runs (132 to 145 atoms): 15 to 32 s each on one H100.", "ωB97M-V single point, with a search for lower electronic states, 4 runs (132 to 145 atoms): 26 to 35 s each on one H100.", "rev-vdW-DF2 single points on 5 structures in the DFT code, with a search for lower electronic states, 2 runs (145 atoms): 205 to 344 s each on 16 vCPUs (AMD EPYC, Intel Xeon).", "RPBE single points on 5 structures in the DFT code, with a search for lower electronic states, 2 runs (145 atoms): 219 to 547 s each on 16 vCPUs (AMD EPYC 9755, Intel Xeon).", "HSE06-D3(BJ) single points on 5 structures in the DFT code, with a search for lower electronic states, 2 runs (145 atoms): 71 to 79 s each on one H100.", "ωB97M-V single points on 5 structures in the DFT code, with a search for lower electronic states, 2 runs (145 atoms): 166 to 176 s each on one H100.", "r²SCAN+rVV10 force constants by finite differences in the DFT code, 13 runs (132 to 145 atoms): 486 to 1,973 s each on 16 vCPUs (AMD EPYC, AMD EPYC 9755, Intel Xeon, Intel Xeon 6975P-C).", "r²SCAN+rVV10 force constants by finite differences in the DFT code, 4 runs (10 to 13 atoms): 131 to 297 s each on 8 vCPUs (AMD EPYC, Intel Xeon).", "search for low forms with the learned potential PET-MAD and D3(BJ) (126 atoms): 1,660 s on 32 vCPUs (Intel Xeon).", "HSE06-D3(BJ) single point, with a search for lower electronic states, 2 runs (126 to 132 atoms): 12 to 15 s each on one H200.", "ωB97M-V single point, with a search for lower electronic states, 2 runs (126 to 132 atoms): 24 to 25 s each on one H200.", "r²SCAN+rVV10 relaxation of a molecule in the DFT code, with the learned potential OrbMol-v2 choosing the steps, 2 runs (10 to 13 atoms): 20 to 28 s each on 16 vCPUs (AMD EPYC).", "a run of the DFT code that needed more memory, 2 runs (10 to 13 atoms): 31 to 49 s each on 8 vCPUs (AMD EPYC).", "ωB97M-V single point of a molecule in the DFT code, with a search for lower electronic states, 2 runs (10 to 13 atoms): 19 s each on one H200."]}